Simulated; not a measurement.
{"formula": "TiZn2", "space_group": "Fd-3m", "property": "magnetic ground state among collinear orders", "method": {"name": "r²SCAN", "program": "dft", "known_error": "On metals with no moment on V to Ni or in an f shell in our tests, it told rightly whether a magnet has a net moment or is an antiferromagnet in 4 of 7, gave moments to 7 of 18 that have no magnetic order, and made weak magnets' moments several times too large. Its competing phases and elements may have used any of our builds. Put on one zero, their energies agreed within 0.13 meV per atom in nine of ten, but about one magnetic run in fifty ended in another state."}, "notes": ["The moments are spins alone, and a site's is that within a sphere whose radius is about 0.4 of its atom's shortest bond.", "The polarisation is averaged over about 0.1 eV.", "r²SCAN can give a metal moments that are too large, or that the real one lacks, and can choose the wrong order."], "caution": "Some of these results are doubtful; see the notes after them.", "structure": {"origin_choice": 2, "cell": {"a": 7.077}, "sites": [["Ti", "8a", 0.125, 0.125, 0.125], ["Zn", "16d", 0.5, 0.5, 0.5]], "relaxed_in": "r²SCAN", "starting_structure": "a calculated one from the Open Quantum Materials Database"}, "values": {"magnetic_order": "ferromagnetic", "kind_of_order_is_decided_in_this_method": true, "net_moment_μB_per_formula_unit": 1.34, "magnetisation_T": 0.35, "site_moments_μB": {"Ti": 1.05}, "spin_polarisation_at_fermi_level_percent": 23, "list_of_orders": [{"order": "parallel spins", "energy_meV_per_magnetic_atom": 0}, {"order": "spins opposed in 1/4 of the Ti–Ti pairs at 3.06 Å and 7/12 at 5.87 Å", "energy_meV_per_magnetic_atom": 60}, {"order": "spins opposed in 1/4 of the Ti–Ti pairs at 3.06 Å and 3/4 at 5.87 Å", "energy_meV_per_magnetic_atom": 61}, {"order": "spins opposed in half of the Ti–Ti pairs at 3.06 Å and half at 5.87 Å (0.8 μB on Ti)", "energy_meV_per_magnetic_atom": 107}]}, "ground_state": {"method": "r²SCAN", "program": "dft", "energy_above_hull_meV_per_atom": 0}, "notes_on_the_results": {"notes": ["By their coarse meshes of k-points, the list's energies can be several meV off.", "This is the lowest state found from seven collinear starts. The list's distances and energies, per Ti, are from rougher runs with fewer k-points, on the structure relaxed from parallel spins. With the two compared states relaxed and with the full k-points, the best other state (spins opposed in 1/4 of the pairs at 3.06 Å and 3/4 at 5.87 Å) lies 48 meV per Ti higher. The list leaves out further states, from +165 up."]}}